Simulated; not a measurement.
{"material": "amorphous SiO₂/largely crystalline HfO₂ with an oxide layer of 75% Mg and 25% Pr", "family": "dipole layers between amorphous silica and largely crystalline hafnia", "design": {"dopant": "Mg", "codopant": "Pr", "share": 25}, "added_cations_1e14_per_cm2": {"Mg": 5.44, "Pr": 1.81}, "method": "Learned potentials made this structure. NEP89 quenched the two films, and PET-MAD relaxed them, and then, with every mass set to 25 u, melted the middle of the stack at 5000 K, held it at 3200 K for 4.5 ps, cooled it to 1400 K in 9 ps and then to 100 K, and relaxed it. r²SCAN in our DFT code at 500 eV (PAW, Γ point, dipole correction) then relaxed it for up to 12 steps, towards 0.12 eV/Å. Atoms tagged 0 stayed where the potentials put them, and those tagged 2 moved as one body. The undoped stacks' and crystalline oxides' values were calculated beforehand in our DFT code, with the same PAW files. A threshold shift is the vacuum step of a blank, which is the same stack with a layer of HfO₂, less this stack's. The learned potential is poor for open 4f shells, so it melted La in place of Pr, and only the DFT relaxation tells the two apart. There Pr is trivalent, with its 4f electrons held in the core, so their levels are left out of the gap.", "check_against_measurements": "This method missed its check: for six elements, differences between mean shifts were 0.32 V off, where 0.25 was allowed and predicting no change gives 0.44. That supports a large change's direction, and not its size. The other quantities are unchecked. No measured shift was compared for Pr.", "limits": "There is no silicon channel, gate metal or fixed charge, and the layer was put at the interface by hand. The potentials have no explicit long-range electrostatics. PET-MAD's energies favour large dipoles more than r²SCAN's do, so it probably exaggerates differences between layers. The slab's free faces can set its gap. The melt's height is fixed by an assumed volume for each oxide, which the added thickness mostly repeats.", "note": "This is one small glass. Its step scatters from glass to glass by 0.6 to 1.2 V, depending on the layer, so only the mean of many is a prediction. A state's shares are as our DFT code divides it among the atoms, and another division would give other shares.", "caution": "Some of these results are doubtful; see the notes after them.", "zero_of_the_shifts": "The blank only adds HfO₂ to HfO₂, which should shift nothing, yet its vacuum step lies 0.26 ± 0.05 V from that of the stack with no layer, for an unknown cause. So the zero of these shifts is unsure by about that much, and those from the blank were mostly more negative than the measured ones.", "threshold_shift_of_all_cells_V": {"mean": -0.412, "standard_error": 0.072, "cells": 128, "mean_from_the_stack_with_no_layer": -0.147}, "r2SCAN": {"vacuum_step_hafnia_less_silica_eV": -1.393, "slab_gap_eV": 4.142, "highest_filled_state_shares": {"O": 0.93, "Si": 0.0, "Hf": 0.04, "Pr": 0.01, "Mg": 0.01}, "lowest_empty_state_shares": {"O": 0.4, "Si": 0.0, "Hf": 0.6, "Pr": 0.0, "Mg": 0.0}, "threshold_shift_V": -0.251, "largest_force_left_eV_per_angstrom": 0.097, "dopants": {"Mg": {"effective_coordination_number": 4.32, "oxygen_bond_angstrom": 2.039, "share_of_its_oxygens_on_Si": 0.41, "share_of_its_oxygens_on_Hf": 0.64}, "Pr": {"effective_coordination_number": 7.01, "oxygen_bond_angstrom": 2.513, "share_of_its_oxygens_on_Si": 0.47, "share_of_its_oxygens_on_Hf": 0.6}}, "Si_O_Si_bridges": 43, "oxygens_on_one_Si": 10, "O_O_bonds": 0}, "structure_from_the_learned_potentials": {"cell_angstrom": [10.5, 10.5, 28.0], "elements": "O Si Si O O Si Si O O Si O O Si O O O O O Si O O O O O O O O O Si O O Si O O O Si Si O O O Si O O O Si O O Si O O Si Si Si O Si O O O O Si O O Si Si Si O Si Si O O O O O O Hf O Hf Hf O O O O Hf Hf O Hf O O O O O O Hf Hf O O Hf Hf O O Hf O O Hf Hf O O O O Hf Hf O O Hf O O Hf O O O O O Hf O O Hf O Hf O Hf O O O O Hf O O O Hf O O O O Hf O Pr O Mg O Mg Pr O Mg O O Mg Mg O O Mg O", "tags": "01110100000101101000111101010101000000001111011110100011100101011101100111221122212122111222121122112212222111121121112212121211122222121122112111111111111111111", "positions_angstrom": [[0.079, 10.281, 7.697], [9.726, 4.855, 10.382], [7.36, 8.702, 14.347], [0.638, 4.131, 9.876], [1.404, 2.57, 7.493], [7.005, 3.75, 9.14], [5.028, 10.358, 7.061], [2.867, 2.865, 5.383], [10.083, 4.404, 7.716], [9.795, 4.608, 6.105], [2.537, 8.238, 8.465], [8.529, 3.916, 9.744], [1.362, 2.436, 5.871], [4.556, 9.014, 16.992], [7.783, 7.287, 15.04], [9.0, 10.304, 5.538], [9.628, 6.492, 10.033], [5.268, 10.115, 8.64], [1.043, 3.939, 8.293], [8.203, 4.44, 5.754], [8.979, 9.014, 9.233], [5.881, 0.069, 11.056], [1.72, 1.711, 10.963], [0.824, 8.523, 10.225], [4.459, 1.349, 6.757], [0.206, 10.262, 12.218], [0.972, 0.906, 5.481], [5.806, 7.901, 10.213], [0.024, 10.211, 6.059], [2.755, 4.189, 11.828], [4.045, 9.175, 6.528], [5.876, 1.701, 11.291], [6.815, 3.069, 7.537], [0.403, 8.743, 5.538], [2.076, 5.134, 7.898], [9.358, 0.05, 8.749], [3.682, 5.298, 8.12], [0.218, 3.483, 5.344], [10.279, 6.094, 5.655], [7.656, 1.917, 5.418], [6.185, 6.396, 10.85], [0.342, 8.138, 13.789], [9.578, 4.939, 11.994], [4.335, 2.121, 11.569], [0.621, 7.326, 6.278], [3.9, 5.102, 9.664], [7.317, 6.459, 11.956], [5.165, 9.425, 10.133], [3.582, 9.236, 10.593], [2.228, 7.192, 6.067], [10.065, 9.54, 13.537], [4.264, 2.882, 6.229], [7.805, 0.562, 6.283], [8.265, 0.832, 7.828], [0.214, 1.172, 11.393], [6.312, 2.554, 9.976], [6.439, 5.275, 9.595], [6.435, 10.212, 6.279], [4.238, 3.925, 7.486], [3.437, 5.478, 11.148], [4.31, 6.599, 7.366], [2.534, 6.816, 10.951], [3.308, 7.849, 7.076], [2.797, 2.519, 11.91], [2.414, 8.211, 10.092], [9.84, 0.94, 10.01], [7.058, 3.302, 5.966], [10.145, 7.859, 9.299], [4.874, 5.896, 11.817], [5.545, 3.432, 5.349], [0.199, 7.421, 7.863], [10.096, 2.22, 12.433], [9.975, 7.086, 19.006], [3.464, 7.368, 15.166], [4.175, 3.629, 21.13], [0.294, 3.632, 22.604], [5.785, 8.874, 18.582], [3.339, 7.152, 17.141], [5.591, 5.384, 20.647], [3.061, 5.379, 20.842], [2.735, 0.128, 22.652], [6.946, 0.01, 18.264], [6.839, 1.878, 22.23], [0.316, 5.231, 18.542], [8.312, 5.38, 20.842], [6.84, 8.878, 22.23], [2.447, 2.084, 13.401], [1.581, 3.557, 18.791], [1.774, 1.825, 16.981], [7.984, 7.128, 22.654], [5.544, 3.632, 22.602], [5.588, 1.882, 20.645], [2.999, 3.748, 17.35], [1.59, 8.877, 22.232], [7.035, 1.946, 16.645], [9.572, 3.567, 18.936], [1.59, 5.378, 22.233], [4.177, 7.13, 21.131], [9.644, 1.887, 16.928], [9.295, 8.847, 17.086], [1.59, 1.878, 22.23], [0.294, 0.132, 22.604], [5.451, 3.597, 14.545], [9.427, 3.629, 21.13], [9.426, 7.131, 21.13], [0.293, 7.134, 22.606], [0.339, 1.883, 20.646], [6.966, 3.588, 18.591], [9.586, 0.172, 18.936], [6.612, 2.037, 14.579], [5.893, 5.364, 18.409], [3.062, 8.878, 20.842], [2.021, 5.699, 17.609], [8.331, 3.669, 16.986], [7.985, 0.128, 22.653], [2.513, 3.733, 15.477], [8.474, 0.173, 16.898], [4.27, 1.941, 17.027], [2.735, 7.126, 22.655], [3.061, 1.881, 20.841], [6.919, 7.242, 18.274], [8.312, 8.88, 20.842], [3.041, 0.205, 17.298], [2.736, 3.628, 22.656], [1.595, 0.044, 18.717], [9.426, 0.13, 21.129], [4.448, 0.18, 19.002], [5.754, 1.897, 18.424], [6.944, 2.129, 12.474], [4.175, 0.13, 21.129], [5.543, 0.133, 22.603], [0.341, 5.384, 20.648], [8.312, 1.88, 20.84], [5.543, 7.132, 22.606], [0.234, 8.939, 18.504], [0.34, 8.882, 20.646], [8.525, 8.945, 13.157], [5.834, 8.432, 13.92], [6.84, 5.378, 22.232], [5.59, 8.882, 20.647], [4.401, 7.163, 18.971], [4.475, 3.664, 18.965], [7.986, 3.628, 22.655], [0.462, 1.834, 18.541], [9.659, 5.246, 16.911], [5.606, 5.968, 14.637], [7.046, 5.209, 16.652], [8.415, 6.921, 16.889], [5.076, 0.876, 14.493], [3.81, 2.396, 14.759], [0.562, 2.271, 14.797], [7.412, 10.057, 15.285], [9.104, 6.872, 12.564], [8.499, 3.196, 14.754], [1.721, 8.418, 17.203], [1.75, 8.512, 15.082], [4.525, 9.525, 14.868], [10.076, 0.058, 14.803], [2.716, 10.201, 15.401], [8.611, 3.362, 12.716], [4.496, 5.397, 16.923]]}, "structure_after_r2SCAN": {"cell_angstrom": [10.5, 10.5, 28.0], "elements": "O Si Si O O Si Si O O Si O O Si O O O O O Si O O O O O O O O O Si O O Si O O O Si Si O O O Si O O O Si O O Si O O Si Si Si O Si O O O O Si O O Si Si Si O Si Si O O O O O O Hf O Hf Hf O O O O Hf Hf O Hf O O O O O O Hf Hf O O Hf Hf O O Hf O O Hf Hf O O O O Hf Hf O O Hf O O Hf O O O O O Hf O O Hf O Hf O Hf O O O O Hf O O O Hf O O O O Hf O Pr O Mg O Mg Pr O Mg O O Mg Mg O O Mg O", "tags": "01110100000101101000111101010101000000001111011110100011100101011101100111221122212122111222121122112212222111121121112212121211122222121122112111111111111111111", "positions_angstrom": [[0.079, 10.281, 7.697], [9.728, 4.881, 10.372], [7.281, 8.661, 13.979], [0.634, 4.146, 9.867], [1.404, 2.57, 7.493], [7.014, 3.713, 9.122], [5.028, 10.358, 7.061], [2.867, 2.865, 5.383], [10.083, 4.404, 7.716], [9.795, 4.608, 6.105], [2.537, 8.238, 8.465], [8.51, 3.877, 9.831], [1.362, 2.436, 5.871], [4.508, 8.906, 16.57], [7.845, 7.221, 14.562], [9.0, 10.304, 5.538], [9.557, 6.461, 9.928], [5.268, 10.115, 8.64], [1.043, 3.939, 8.293], [8.203, 4.44, 5.754], [8.972, 9.02, 9.228], [5.884, -0.007, 11.024], [1.727, 1.702, 10.728], [0.806, 8.478, 10.221], [4.459, 1.349, 6.757], [0.26, 10.303, 12.111], [0.972, 0.906, 5.481], [5.799, 7.836, 10.171], [0.024, 10.211, 6.059], [2.739, 4.123, 11.761], [4.045, 9.175, 6.528], [5.858, 1.627, 11.149], [6.815, 3.069, 7.537], [0.403, 8.743, 5.538], [2.076, 5.134, 7.898], [9.358, 0.05, 8.749], [3.682, 5.298, 8.12], [0.218, 3.483, 5.344], [10.279, 6.094, 5.655], [7.656, 1.917, 5.418], [6.178, 6.335, 10.804], [0.133, 8.112, 13.583], [9.625, 4.974, 11.983], [4.324, 2.083, 11.392], [0.621, 7.326, 6.278], [3.913, 5.087, 9.654], [7.283, 6.311, 11.943], [5.156, 9.362, 10.105], [3.582, 9.178, 10.593], [2.228, 7.192, 6.067], [9.94, 9.564, 13.311], [4.264, 2.882, 6.229], [7.805, 0.562, 6.283], [8.265, 0.832, 7.828], [0.251, 1.198, 11.268], [6.29, 2.473, 9.845], [6.431, 5.228, 9.552], [6.435, 10.212, 6.279], [4.238, 3.925, 7.486], [3.405, 5.435, 11.117], [4.31, 6.599, 7.366], [2.51, 6.775, 10.936], [3.308, 7.849, 7.076], [2.786, 2.45, 11.735], [2.393, 8.178, 10.084], [9.803, 0.984, 9.961], [7.058, 3.302, 5.966], [10.116, 7.845, 9.29], [4.851, 5.842, 11.781], [5.545, 3.432, 5.349], [0.199, 7.421, 7.863], [10.131, 2.278, 12.264], [9.905, 6.973, 18.57], [3.423, 7.221, 14.754], [4.125, 3.528, 20.697], [0.243, 3.53, 22.171], [5.75, 8.803, 18.154], [3.308, 7.043, 16.731], [5.54, 5.282, 20.214], [3.011, 5.277, 20.409], [2.685, 0.026, 22.219], [6.906, -0.075, 17.888], [6.788, 1.776, 21.797], [0.28, 5.139, 18.121], [8.262, 5.278, 20.409], [6.789, 8.776, 21.797], [2.387, 1.913, 13.175], [1.525, 3.455, 18.397], [1.773, 1.745, 16.581], [7.934, 7.026, 22.221], [5.494, 3.53, 22.169], [5.538, 1.78, 20.212], [2.958, 3.672, 16.984], [1.54, 8.775, 21.799], [7.036, 1.848, 16.306], [9.518, 3.501, 18.523], [1.539, 5.276, 21.8], [4.126, 7.028, 20.698], [9.63, 1.849, 16.551], [9.248, 8.74, 16.675], [1.539, 1.777, 21.797], [0.244, 0.03, 22.17], [5.402, 3.529, 14.222], [9.376, 3.527, 20.697], [9.376, 7.029, 20.697], [0.243, 7.032, 22.173], [0.289, 1.781, 20.214], [6.899, 3.52, 18.188], [9.548, 0.075, 18.496], [6.552, 1.977, 14.287], [5.855, 5.301, 18.003], [3.012, 8.776, 20.409], [2.016, 5.594, 17.262], [8.296, 3.603, 16.616], [7.935, 0.026, 22.22], [2.452, 3.713, 15.113], [8.48, 0.096, 16.494], [4.259, 1.847, 16.588], [2.684, 7.024, 22.222], [3.011, 1.779, 20.408], [6.879, 7.178, 17.856], [8.261, 8.778, 20.409], [3.008, 0.101, 16.874], [2.685, 3.526, 22.223], [1.545, -0.077, 18.26], [9.375, 0.028, 20.696], [4.389, 0.086, 18.57], [5.72, 1.799, 18.014], [6.978, 2.074, 12.258], [4.124, 0.028, 20.696], [5.493, 0.032, 22.17], [0.29, 5.282, 20.215], [8.261, 1.778, 20.407], [5.493, 7.031, 22.172], [0.182, 8.818, 18.072], [0.29, 8.781, 20.213], [8.417, 9.062, 12.826], [5.778, 8.33, 13.544], [6.79, 5.276, 21.799], [5.54, 8.78, 20.214], [4.364, 7.066, 18.551], [4.42, 3.564, 18.55], [7.935, 3.526, 22.222], [0.439, 1.73, 18.126], [9.683, 5.133, 16.449], [5.578, 5.899, 14.292], [7.049, 5.181, 16.267], [8.398, 6.836, 16.478], [5.04, 0.804, 14.102], [3.77, 2.319, 14.468], [0.486, 2.344, 14.519], [7.257, 9.909, 15.029], [9.035, 6.778, 12.782], [8.448, 3.167, 14.467], [1.653, 8.247, 16.796], [1.712, 8.354, 14.696], [4.472, 9.454, 14.449], [9.875, 0.074, 14.588], [2.652, 10.048, 15.008], [8.565, 3.354, 12.46], [4.48, 5.309, 16.51]]}, "notes_on_the_results": {"known_limit": "Where our DFT code holds a lanthanide's 4f shell in the core, it uses pslibrary's PAW files with an added f projector. That projector was set by agreement with VASP, so a repeat in VASP isn't wholly independent. "}, "run_times": ["melt and quench of 2 cells with the learned potential PET-MAD, 64 runs (161 atoms): 2,188 to 4,863 s each on 4 vCPUs (AMD EPYC, Intel Xeon).", "r²SCAN relaxation in our DFT code, 128 runs (161 atoms): 121 to 919 s each on 16 vCPUs (AMD EPYC, Intel Xeon).", "HSE06 single point in our DFT code, 4 runs (161 atoms): 596 to 662 s each on 16 vCPUs (AMD EPYC)."]}